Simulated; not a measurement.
{"formula": "BaGeSe3", "space_group": "P2_1/c", "property": "spin–orbit splittings at the band edges", "method": {"name": "r²SCAN with spin–orbit coupling", "program": "dft", "known_error": "In our tests on 11 semiconductors with no atom heavier than tellurium, r²SCAN's split-off energies were typically 5% under the measured ones (in Carrier and Wei, arXiv:cond-mat/0403409), while its gaps are usually too narrow, and its spin splittings have had only one test against measurement (Sakano et al., arXiv:1205.3005)."}, "notes": ["The bands, and so the gap, were made self-consistent with spin–orbit coupling, with no atom moved.", "The crystal has an inversion, which with time reversal keeps every level twofold, so no band's spins are split.", "Coordinates of k are in the reciprocal axes of the conventional cell.", "The remaining notes are on the crystal's structure and ground state.", "The gap in r²SCAN+rVV10 is typically 20 to 30% too narrow, by our tests."], "caution": "The crystal's structure or ground state is in some doubt; see the notes after the results.", "values": {"r²SCAN_gap_without_the_coupling_eV": 1.95, "r²SCAN_gap_with_the_coupling_eV": 1.95, "valence_top_at": "near k = (0, 0.46, 0)", "conduction_bottom_at": "near k = (0.17, 0.25, −0.33)", "valence_spin_splitting_meV": 0, "valence_spin_splitting_coefficient_α_eV_Å": 0, "conduction_spin_splitting_meV": 0, "conduction_spin_splitting_coefficient_α_eV_Å": 0}, "structure": {"cell": {"a": 15.626, "b": 6.057, "c": 13.96, "beta": 116.18}, "sites": [["Ba", "4e", 0.136, 0.2391, 0.1087], ["Ba", "4e", 0.3633, 0.7447, 0.4726], ["Ge", "4e", 0.0749, 0.6465, 0.3054], ["Ge", "4e", 0.4254, 0.15, 0.7323], ["Se", "4e", 0.0839, 0.2522, 0.8213], ["Se", "4e", 0.1056, 0.7474, 0.4785], ["Se", "4e", 0.1822, 0.7364, 0.2383], ["Se", "4e", 0.3191, 0.2406, 0.5589], ["Se", "4e", 0.3955, 0.2497, 0.8757], ["Se", "4e", 0.4157, 0.7489, 0.2373]], "relaxed_in": "r²SCAN+rVV10", "starting_structure": "a guess, made by putting other elements into another crystal's structure, and relaxing or resizing it with learned potentials"}, "ground_state": {"method": "r²SCAN+rVV10", "program": "dft", "energy_above_hull_meV_per_atom": 0, "magnetic_order": "none"}, "notes_on_the_results": {"notes": ["Without the coupling, neither edge is a threefold level that lies clear of the other bands, so no split-off energy is given.", "The remaining notes are on the crystal's structure and ground state.", "Learned potentials relaxed some other structures of this formula and put them higher, and DFT didn't calculate them, so one may still be lower."]}, "run_times": {"this_property": ["r²SCAN single point, 2 runs (40 atoms): 11 s (12 k-points) and 36 s (36 k-points) on 16 vCPUs.", "r²SCAN single point with band energies, 3 runs (40 atoms, 12 k-points): from 62 s (bands at 52 k-points) to 2.7 min (bands at 75 k-points) on 16 vCPUs, summing to 5.1 min.", "r²SCAN+SOC single point with band energies (40 atoms, 12 k-points, with a search for the band edges over many further k-points): 78 s on 16 vCPUs (AMD EPYC).", "Together these used 1.9 vCPU-hours."]}}